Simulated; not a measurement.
{"formula": "SrSn2S4", "space_group": "Pnma", "property": "phonon spectrum", "method": {"name": "harmonic phonons by finite displacements in r²SCAN+rVV10", "program": "Our DFT code for the forces and phonopy 4.13 for the interpolation, with our own scripts for the force constants and sums", "known_error": "In our tests of r²SCAN, 11 of 136 crystals with a measured structure had an imaginary mode, and in 7 crystals whose lowest mode was at 20i to 73i cm⁻¹, VASP's lay within 9 cm⁻¹ of it."}, "notes": ["The force constants are from frozen waves at 8 distinct wavevectors, on a superlattice that is at least 13 Å across.", "The LO–TO splitting is from Born charges and ε∞ found by perturbation theory in our DFT code with r²SCAN.", "The optical frequencies at Γ are without the shift of the longitudinal modes.", "The zone's boundary is listed only where a wave doubles the cell.", "The dispersion's lines are in the reciprocal axes of the conventional cell, and run from Γ up to the wave that doubles the primitive cell. A point with * is interpolated, which is least sure for the lowest branches, and can make a real mode imaginary. At ζ = 0 the longitudinal modes have their shift for that direction.", "A negative frequency is an imaginary one.", "Wavevectors q are in the reciprocal axes of the conventional cell.", "The values leave out spin–orbit coupling.", "The remaining notes are on the crystal's structure and ground state.", "The gap in r²SCAN+rVV10 is typically 20 to 30% too narrow, by our tests."], "caution": "Some of these results are doubtful; see the notes after them.", "values": {"has_imaginary_modes": true, "most_imaginary_frequency_cm-1": -22, "most_imaginary_at": "q = (1/2, 0, 1/2)", "highest_frequency_cm-1": 381, "optical_frequencies_at_gamma_cm-1": [-8, 20, 25, 39, 40, 41, 42, 53, 56, 56, 62, 62, 63, 68, 70, 72, 72, 80, 80, 86, 87, 87, 88, 90, 93, 105, 107, 107, 109, 111, 112, 115, 116, 116, 128, 133, 139, 140, 144, 146, 148, 149, 152, 155, 157, 162, 165, 168, 175, 188, 189, 191, 192, 197, 197, 202, 203, 203, 210, 216, 218, 220, 224, 230, 231, 330, 331, 332, 333, 333, 335, 336, 338, 339, 344, 344, 345, 346, 354, 363, 366], "highest_longitudinal_frequency_at_gamma_cm-1": 380, "frequencies_at_zone_boundary_cm-1": {"q = (1/2, 0, 1/2)": [-22, -22, 30, 30, 32, 32, 40, 40, 53, 53, 55, 55, 57, 57, 57, 57, 61, 61, 78, 78, 78, 78, 85, 85, 87, 87, 99, 99, 99, 99, 104, 104, 115, 115, 119, 119, 120, 120, 126, 126, 145, 145, 148, 148, 148, 148, 160, 160, 168, 168, 172, 172, 183, 183, 189, 189, 189, 189, 197, 197, 208, 208, 222, 222, 234, 234, 239, 239, 332, 332, 332, 332, 335, 335, 338, 338, 342, 342, 345, 345, 352, 352, 379, 379], "q = (0, 0, 1/2)": [-22, -22, 31, 31, 37, 37, 41, 41, 46, 46, 53, 53, 54, 54, 59, 59, 64, 64, 78, 78, 80, 80, 82, 82, 90, 90, 96, 96, 101, 101, 103, 103, 114, 114, 120, 120, 123, 123, 128, 128, 142, 142, 146, 146, 149, 149, 161, 161, 166, 166, 176, 176, 182, 182, 188, 188, 190, 190, 197, 197, 208, 208, 223, 223, 230, 230, 241, 241, 332, 332, 332, 332, 334, 334, 340, 340, 342, 342, 345, 345, 352, 352, 379, 379], "q = (1/2, 0, 0)": [16, 16, 18, 18, 24, 24, 38, 38, 39, 39, 51, 51, 56, 56, 69, 69, 69, 69, 71, 71, 82, 82, 84, 84, 89, 89, 89, 89, 100, 100, 111, 111, 116, 116, 116, 116, 130, 130, 138, 138, 139, 139, 148, 148, 148, 148, 157, 157, 165, 165, 179, 179, 191, 191, 192, 192, 199, 199, 204, 204, 208, 208, 218, 218, 224, 224, 230, 230, 330, 330, 332, 332, 334, 334, 338, 338, 344, 344, 345, 345, 356, 356, 365, 365], "q = (1/2, 1/2, 0)": [29, 29, 29, 29, 40, 40, 40, 40, 54, 54, 54, 54, 70, 70, 70, 70, 74, 74, 74, 74, 87, 87, 87, 87, 99, 99, 99, 99, 105, 105, 105, 105, 112, 112, 112, 112, 123, 123, 123, 123, 135, 135, 135, 135, 159, 159, 159, 159, 166, 166, 166, 166, 195, 195, 195, 195, 201, 201, 201, 201, 214, 214, 214, 214, 225, 225, 225, 225, 331, 331, 331, 331, 342, 342, 342, 342, 348, 348, 348, 348, 353, 353, 353, 353], "q = (1/2, 1/2, 1/2)": [30, 30, 30, 30, 50, 50, 50, 50, 56, 56, 56, 56, 64, 64, 64, 64, 70, 70, 70, 70, 78, 78, 78, 78, 96, 96, 96, 96, 107, 107, 107, 107, 119, 119, 119, 119, 126, 126, 126, 126, 139, 139, 139, 139, 144, 144, 144, 144, 172, 172, 172, 172, 179, 179, 179, 179, 204, 204, 204, 204, 214, 214, 214, 214, 233, 233, 233, 233, 334, 334, 334, 334, 339, 339, 339, 339, 344, 344, 344, 344, 361, 361, 361, 361], "q = (0, 1/2, 0)": [31, 31, 36, 36, 40, 40, 42, 42, 43, 43, 59, 59, 66, 66, 67, 67, 76, 76, 78, 78, 89, 89, 91, 91, 95, 95, 100, 100, 102, 102, 106, 106, 107, 107, 114, 114, 125, 125, 130, 130, 131, 131, 138, 138, 158, 158, 159, 159, 165, 165, 168, 168, 192, 192, 194, 194, 200, 200, 205, 205, 215, 215, 216, 216, 223, 223, 224, 224, 331, 331, 332, 332, 342, 342, 342, 342, 347, 347, 350, 350, 352, 352, 354, 354], "q = (0, 1/2, 1/2)": [36, 36, 37, 37, 42, 42, 51, 51, 54, 54, 55, 55, 61, 61, 62, 62, 71, 71, 72, 72, 79, 79, 84, 84, 90, 90, 95, 95, 104, 104, 106, 106, 117, 117, 123, 123, 125, 125, 127, 127, 138, 138, 140, 140, 145, 145, 147, 147, 165, 165, 176, 176, 179, 179, 179, 179, 203, 203, 204, 204, 214, 214, 214, 214, 230, 230, 236, 236, 333, 333, 336, 336, 339, 339, 340, 340, 344, 344, 344, 344, 359, 359, 362, 362]}, "dispersion_cm-1": {"(ζ, 0, 0)": {"ζ = 0": [-8, 0, 0, 0, 20, 25, 39, 40, 41, 42, 53, 56, 56, 62, 62, 63, 68, 70, 72, 73, 80, 80, 86, 87, 87, 88, 90, 93, 107, 107, 109, 110, 111, 112, 116, 116, 119, 128, 133, 140, 144, 145, 146, 148, 149, 153, 155, 157, 162, 168, 175, 181, 187, 191, 192, 197, 197, 202, 203, 203, 205, 210, 218, 220, 224, 224, 230, 231, 329, 331, 332, 333, 333, 335, 337, 338, 343, 344, 344, 345, 354, 359, 363, 366], "ζ = 1/4*": [7, 9, 12, 19, 20, 24, 35, 36, 41, 46, 53, 55, 55, 58, 63, 66, 68, 70, 72, 73, 80, 83, 85, 85, 86, 88, 90, 96, 98, 104, 109, 111, 113, 116, 116, 117, 123, 131, 132, 142, 142, 143, 144, 148, 148, 151, 156, 157, 163, 167, 177, 180, 189, 192, 193, 195, 198, 201, 203, 205, 205, 209, 218, 219, 224, 224, 230, 231, 330, 330, 332, 333, 334, 335, 337, 338, 344, 344, 344, 345, 354, 358, 364, 366], "ζ = 1/2": [16, 16, 18, 18, 24, 24, 38, 38, 39, 39, 51, 51, 56, 56, 69, 69, 69, 69, 71, 71, 82, 82, 84, 84, 89, 89, 89, 89, 100, 100, 111, 111, 116, 116, 116, 116, 130, 130, 138, 138, 139, 139, 148, 148, 148, 148, 157, 157, 165, 165, 179, 179, 191, 191, 192, 192, 199, 199, 204, 204, 208, 208, 218, 218, 224, 224, 230, 230, 330, 330, 332, 332, 334, 334, 338, 338, 344, 344, 345, 345, 356, 356, 365, 365]}, "(0, ζ, 0)": {"ζ = 0": [-8, 0, 0, 0, 21, 25, 39, 40, 41, 42, 53, 56, 58, 62, 62, 63, 68, 70, 72, 72, 80, 81, 85, 87, 87, 90, 93, 105, 105, 107, 109, 111, 112, 114, 115, 116, 116, 133, 139, 140, 144, 146, 148, 149, 152, 155, 157, 162, 165, 165, 168, 175, 187, 189, 191, 192, 197, 197, 203, 203, 210, 216, 216, 218, 220, 224, 230, 231, 331, 332, 333, 333, 335, 336, 338, 339, 343, 344, 345, 346, 353, 354, 363, 366], "ζ = 1/4*": [16, 20, 26, 32, 34, 38, 40, 42, 44, 44, 49, 55, 62, 63, 67, 70, 72, 72, 74, 75, 79, 83, 84, 85, 95, 95, 96, 100, 101, 103, 108, 110, 110, 116, 120, 120, 124, 130, 133, 134, 135, 136, 140, 143, 148, 158, 158, 161, 166, 167, 167, 174, 191, 191, 192, 192, 199, 201, 201, 206, 211, 211, 219, 220, 221, 222, 227, 228, 330, 332, 332, 332, 339, 340, 340, 342, 343, 345, 346, 348, 353, 353, 360, 362], "ζ = 1/2": [31, 31, 36, 36, 40, 40, 42, 42, 43, 43, 59, 59, 66, 66, 67, 67, 76, 76, 78, 78, 89, 89, 91, 91, 95, 95, 100, 100, 102, 102, 106, 106, 107, 107, 114, 114, 125, 125, 130, 130, 131, 131, 138, 138, 158, 158, 159, 159, 165, 165, 168, 168, 192, 192, 194, 194, 200, 200, 205, 205, 215, 215, 216, 216, 223, 223, 224, 224, 331, 331, 332, 332, 342, 342, 342, 342, 347, 347, 350, 350, 352, 352, 354, 354]}, "(0, 0, ζ)": {"ζ = 0": [-8, 0, 0, 0, 20, 25, 39, 40, 41, 42, 54, 56, 56, 62, 62, 63, 68, 70, 72, 73, 80, 80, 85, 87, 88, 89, 90, 93, 105, 107, 107, 109, 111, 115, 116, 116, 128, 129, 133, 139, 140, 146, 146, 148, 149, 152, 155, 157, 162, 165, 168, 187, 189, 191, 192, 197, 197, 197, 202, 203, 203, 210, 216, 218, 224, 230, 231, 241, 329, 331, 332, 333, 333, 335, 336, 339, 343, 343, 345, 346, 351, 363, 366, 380], "ζ = 1/4*": [-12, 11, 26, 29, 34, 36, 39, 42, 44, 47, 49, 49, 53, 55, 62, 63, 68, 69, 70, 73, 80, 82, 84, 88, 89, 89, 92, 95, 96, 103, 104, 104, 112, 121, 122, 127, 128, 128, 129, 135, 136, 139, 145, 148, 148, 152, 157, 158, 158, 159, 174, 177, 179, 187, 189, 189, 196, 197, 200, 204, 204, 211, 221, 223, 224, 234, 238, 240, 330, 331, 333, 333, 334, 334, 336, 341, 342, 343, 346, 346, 350, 360, 371, 381], "ζ = 11/24*": [-22, -20, 32, 32, 37, 37, 40, 41, 43, 49, 50, 52, 53, 55, 60, 62, 63, 64, 77, 77, 78, 81, 82, 84, 88, 91, 95, 98, 98, 99, 101, 108, 112, 115, 119, 122, 122, 123, 128, 129, 141, 142, 145, 146, 148, 150, 160, 161, 165, 167, 175, 176, 181, 183, 188, 189, 190, 190, 196, 198, 207, 209, 223, 223, 229, 232, 240, 241, 331, 332, 332, 332, 334, 334, 339, 341, 342, 342, 345, 345, 351, 353, 378, 379], "ζ = 1/2": [-22, -22, 31, 31, 37, 37, 41, 41, 46, 46, 53, 53, 54, 54, 59, 59, 64, 64, 78, 78, 80, 80, 82, 82, 90, 90, 96, 96, 101, 101, 103, 103, 114, 114, 120, 120, 123, 123, 128, 128, 142, 142, 146, 146, 149, 149, 161, 161, 166, 166, 176, 176, 182, 182, 188, 188, 190, 190, 197, 197, 208, 208, 223, 223, 230, 230, 241, 241, 332, 332, 332, 332, 334, 334, 340, 340, 342, 342, 345, 345, 352, 352, 379, 379]}}, "density_of_states": {"bin_width_cm-1": 20, "percent_of_modes": [1, 6, 8, 10, 9, 8, 9, 7, 6, 6, 7, 5, 0, 0, 0, 0, 8, 9, 2, 0], "percent_imaginary": 0.3}, "mean_frequency_cm-1": null, "zero_point_energy_meV_per_atom": null, "vibrational_entropy_J_per_K_mol_atoms": null, "isochoric_heat_capacity_J_per_K_mol_atoms": null}, "structure": {"cell": {"a": 14.498, "b": 8.43, "c": 6.68}, "sites": [["Sr", "4c", 0.2281, 0.25, 0.4845], ["Sn", "4a", 0, 0, 0], ["Sn", "4c", 0.41, 0.25, 0.9112], ["S", "4c", 0.0621, 0.25, 0.7359], ["S", "4c", 0.4101, 0.25, 0.267], ["S", "8d", 0.1644, 0.5283, 0.2504]], "relaxed_in": "r²SCAN+rVV10", "starting_structure": "a calculated one from the Alexandria database"}, "ground_state": {"method": "r²SCAN+rVV10", "program": "our DFT code", "energy_above_hull_meV_per_atom": 83, "magnetic_order": "none"}, "notes_on_the_results": {"notes": ["There are imaginary modes at 3 of the 8 wavevectors that were calculated. The lowest calculated mode is 22i cm⁻¹ at q = (1/2, 0, 1/2). It has 51% of its kinetic energy on S and 44% on Sn. S moves furthest. So the crystal would probably distort at 0 K, unless zero-point motion prevents it. Heat can make such a structure stable, which harmonic phonons can't show.", "The sums over the modes don't count as values, since they need every mode to be real. With every imaginary mode, which is 0.3% of all, taken as a real one of the same size, the sums over the zone give a mean frequency of 164 cm⁻¹, a zero-point energy of 30.5 meV per atom, and at 298 K an entropy of 37.4 and a heat capacity of 23.3 J/(K·mol of atoms). The lowest gap in the spectrum runs from 241 to 329 cm⁻¹."]}, "run_times": {"this_property": ["Our DFT code, r²SCAN+rVV10 single point, 113 runs: from 16 s (28 atoms, 32 k-points) to 85 s (56 atoms, 16 k-points) on 16 vCPUs, summing to 66 min.", "Our DFT code, r²SCAN DFPT permittivity and Born charges with their ground state (28 atoms, 24 k-points, further k-points of its own for the field's response): 76 s on 16 vCPUs (AMD EPYC).", "phonopy, phonon spectrum and thermal properties from given force constants (28 atoms): 10 s on 4 vCPUs (Intel Xeon).", "phonopy, phonon density of states from given force constants (28 atoms): 2 s on 4 vCPUs (Intel Xeon).", "phonopy, phonon dispersion from given force constants (28 atoms): 2 s on 4 vCPUs (Intel Xeon).", "Together these used 18 vCPU-hours."]}}